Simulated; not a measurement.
{"formula": "RbWF6", "space_group": "P-1", "property": "orbital make-up of the electronic states", "method": {"name": "r²SCAN+U (U = 3 eV on W), with Löwdin's projections of the states", "program": "our DFT code", "known_error": "In our tests on eleven compounds of Cr to Ni, VASP's U, which acts on other orbitals than our DFT code's, gave the d states 1 to 9 points more of the valence edge, in one made the lowest empty state another band's, and moved the d states' centre up by up to 0.4 eV and the anion's p down by up to 0.6 in the five where those were compared, while another choice of orbitals often changes a share by 10 to 60% of itself."}, "notes": ["Our DFT code projects the states on free atoms' orbitals, made orthogonal by Löwdin's method, and our own script averages over energy, so counts and shares are approximate.", "A shell's centre is the mean energy of the middle 80% of its filled states, over all its element's atoms, and its marks are the means around their 10% and 90% points. Its count includes its share of the bonds, so a formally empty shell has one too.", "What a shell has below the lowest energy that is counted, as in the 2s bands of N, O and F, is left out, so its count can be short.", "Energies are from the valence-band top, and states are counted down to −12 eV, or −17 for Rb 4p. A shell may have gaps between its marks, so its centre is a mean and needn't be a level. Weight in a distant band can pull a mark far out, and the centre too.", "The U lowers the filled states of the shell that it acts on and raises the empty ones, so these figures depend on its size.", "The shares of the highest filled and the lowest empty state are means over any states that are degenerate with them. Those within 0.3 eV can differ, since a flatter band nearby can outweigh that state.", "The rest of the states lies in shells that aren't named, such as most elements' outer s, or in no orbital, as between the atoms. Most metals' empty p shells aren't projected on, so their neighbours' counts and shares take in part of that weight.", "These states are calculated without spin–orbit coupling, which would split Rb 4p and W 5d.", "The remaining notes are on the crystal's structure and ground state.", "The gap in r²SCAN+U may be too narrow, but a U on Mo or W can also open a gap in a crystal that is really a metal.", "The magnetic orders were compared without spin–orbit coupling, which is strong on W, and can change which is lowest.", "r²SCAN+U can choose the wrong magnetic order, or give one to a crystal that really has none.", "A U can give moments to a compound with one d electron that really has none, as it does the metal SrVO₃, and VO₂, whose ions really pair.", "With a U, an order of the d orbitals can distort a crystal far more than it really does."], "caution": "The crystal's structure or ground state is in some doubt; see the notes after the results.", "structure": {"cell": {"a": 4.941, "b": 5.145, "c": 5.175, "alpha": 96.52, "beta": 96.18, "gamma": 97.03}, "sites": [["Rb", "1a", 0, 0, 0], ["W", "1h", 0.5, 0.5, 0.5], ["F", "2i", 0.1877, 0.5821, 0.2939], ["F", "2i", 0.3023, 0.1866, 0.5811], ["F", "2i", 0.4348, 0.7099, 0.8113]], "relaxed_in": "r²SCAN+U (U = 3 eV on W)", "starting_structure": "a calculated one, made by putting other elements into a structure from the Materials Project or the Crystallography Open Database and relaxing it with the learned potential PET-OMat"}, "values": {"filled_shells": {"Rb 4p": {"electrons_per_atom": 6.0, "centre_eV": -9.5, "lower_mark_eV": -9.6, "upper_mark_eV": -9.0}, "W 5d": {"electrons_per_atom": 2.9, "centre_eV": -5.85, "lower_mark_eV": -7.4, "upper_mark_eV": -0.1}, "F 2p": {"electrons_per_atom": 5.5, "centre_eV": -5.08, "lower_mark_eV": -7.0, "upper_mark_eV": -4.0}}, "shares_within_0.3_eV_of_the_valence_band_top_percent": {"W 5d": 57, "F 2p": 40, "the rest": 3}, "shares_within_0.3_eV_of_the_conduction_band_bottom_percent": {"W 5d": 72, "F 2p": 24, "the rest": 4}, "shares_of_the_highest_filled_state_percent": {"W 5d": 57, "F 2p": 40, "the rest": 3}, "shares_of_the_lowest_empty_state_percent": {"W 5d": 71, "F 2p": 23, "the rest": 6}, "other_spins_edge_below_the_valence_band_top_eV": 3.78, "other_spins_edge_above_the_conduction_band_bottom_eV": 0.48, "top_and_bottom_have_opposite_spins": false}, "ground_state": {"method": "r²SCAN+U", "program": "our DFT code", "energy_above_hull_meV_per_atom": 0, "magnetic_order": "ferromagnetic", "kind_of_order_is_decided_in_this_method": false}, "notes_on_the_results": {"notes": ["The highest energy at which Rb 4p holds most of the states is −9.42 eV, and the next band begins 1.80 eV above that.", "The remaining notes are on the crystal's structure and ground state.", "The crystal's relaxation began in space group R-3 with 8 atoms in the primitive cell, and didn't keep that symmetry.", "The magnetic order is undecided, since the lowest states are too close to rank with confidence.", "The gap depends on the order: in r²SCAN+U and on the same k-points, another state, with opposed spins and no net moment, has a gap that is 0.09 eV wider.", "The electrons with a U may settle in several states, and this is the lowest that a search found in this cell."]}, "run_times": {"this_property": ["Our DFT code, r²SCAN+U single point with density of states (8 atoms, 5×5×5 k-mesh, 1,452-point k-mesh for the density of states, spin-polarised): 36 s on 16 vCPUs (AMD EPYC)."]}}